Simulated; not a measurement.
{"formula": "K3NaNp2Se6", "space_group": "C2/m", "property": "electric field gradients and quadrupole couplings", "method": {"name": "r²SCAN+rVV10", "program": "dft", "known_error": "In our tests on 74 crystals, none a known magnet or with a U, 83 quadrupole couplings lay typically 10% from the measured ones, but small ones can be far off, and in four salts with nearly degenerate d orbitals Fe's Mössbauer splittings were mostly 1.6 to 3 times too large."}, "notes": ["The gradients are for atoms at rest. Vzz is the tensor's principal value of largest size. A coupling is the size of eQVzz/h, for the isotope's tabulated quadrupole moment Q (Stone, IAEA, INDC(NDS)-0833, 2021). A site's number counts its element's sites in the structure's order.", "Spin–orbit coupling is left out, which can move the gradients at and beside Np. In our tests it moved some heavy elements' by next to nothing, and Bi's in Bi₂Se₃ by over half.", "The gradients are those of the magnetic state, whose order, uneven filling of the orbitals or slight distortion can give a site a gradient or an asymmetry that the structure's symmetry forbids. Where it makes a site's atoms differ, the largest is given. An NQR line leaves out the hyperfine field of that order, which would split it.", "The remaining notes are on the crystal's structure and ground state.", "A partly filled 5f shell has several states in r²SCAN, and a calculation can end in one that is up to 0.1 eV per atom above the lowest, with another gap and another ranking of the magnetic orders.", "The ground state's moments on neptunium are the spins alone, without the orbital moments that spin–orbit coupling brings. The real moments on neptunium, and their order, may be quite different, or they may vanish.", "r²SCAN puts the filled 5f levels of neptunium too high and the empty ones too low, so the real gap may be much wider than r²SCAN's.", "With spin–orbit coupling a gap in r²SCAN+rVV10 is usually too narrow, so it needn't be nearer the real one than the gap without.", "r²SCAN+rVV10 can choose the wrong magnetic order, or give one to a crystal that really has none."], "caution": "The crystal's structure or ground state is in some doubt; see the notes after the results.", "structure": {"cell": {"a": 7.355, "b": 12.734, "c": 7.889, "beta": 108.02}, "sites": [["K", "2a", 0, 0, 0], ["K", "4g", 0, 0.3424, 0], ["Na", "2d", 0, 0.5, 0.5], ["Np", "4h", 0, 0.1675, 0.5], ["Se", "4i", 0.2148, 0, 0.7053], ["Se", "8j", 0.2479, 0.3222, 0.7095]], "relaxed_in": "r²SCAN+rVV10", "starting_structure": "a calculated one from the Alexandria database"}, "values": {"sites": {"K1": {"Vzz_1e21_V_per_m2": -2.02, "asymmetry": 0.06, "isotope": "39K", "quadrupole_coupling_size_MHz": 2.94, "highest_NQR_line_MHz": 1.47}, "K2": {"Vzz_1e21_V_per_m2": -1.54, "asymmetry": 0.28, "isotope": "39K", "quadrupole_coupling_size_MHz": 2.25, "highest_NQR_line_MHz": 1.14}, "Na": {"Vzz_1e21_V_per_m2": 0.29, "asymmetry": 0.28, "Vzz_axis": "at 65° to its shortest bond (to Se)", "isotope": "23Na", "quadrupole_coupling_size_MHz": 0.717, "highest_NQR_line_MHz": 0.363}, "Np": {"Vzz_1e21_V_per_m2": null}, "Se1": {"Vzz_1e21_V_per_m2": -2.34, "asymmetry": 0.69}, "Se2": {"Vzz_1e21_V_per_m2": -2.11, "asymmetry": 0.54}}}, "ground_state": {"method": "r²SCAN+rVV10", "program": "dft", "energy_above_hull_meV_per_atom": 0, "magnetic_order": "antiferromagnetic"}, "notes_on_the_results": {"notes": ["In 10²¹ V/m², Vzz comes out as +6.23 (asymmetry 0.21) at Np. That isn't given as a value, since the f shell may be partly filled, and this calculation can't be relied on for which of its orbitals are filled.", "The remaining notes are on the crystal's structure and ground state.", "The ground state's band edges weren't searched for again with spin–orbit coupling, so its gap with that may be too wide."]}, "run_times": {"this_property": ["r²SCAN+rVV10 single point with electric field gradients, with its SCF unconverged (24 atoms, 60 k-points, spin-polarised): 10 min on 16 vCPUs (Intel Xeon).", "r²SCAN+rVV10 single point with electric field gradients (24 atoms, 60 k-points, spin-polarised): 7.1 min on 32 vCPUs (AMD EPYC).", "Together these used 6.5 vCPU-hours."]}}